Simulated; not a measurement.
{"formula": "MoS2", "space_group": "P6_3/mmc", "property": "barrier to an ion's migration", "of": {"ion": "S", "charge": -2, "mechanism": "interstitial", "path": "the easiest"}, "method": {"name": "a search for hops in the learned potential PET-MAD, which gave no path to be calculated in r²SCAN+rVV10", "program": "UPET 0.3.1 and ASE 3.30", "known_error": "For insulators' own interstitials we have compared only four barriers with measurements, and plain r²SCAN was 0.2 to 0.4 eV too low for F in three fluorites, and 0.06 for Ag in AgBr."}, "notes": ["Within one search, any second potential only recalculates the energies, with no atom moved, and its figures aren't given here."], "caution": "The crystal's structure or ground state is in some doubt; see the notes after the results.", "structure": {"cell": {"a": 3.173, "c": 12.435}, "sites": [["Mo", "2c", "1/3", "2/3", 0.25], ["S", "4f", "1/3", "2/3", 0.6249]], "relaxed_in": "r²SCAN+rVV10", "starting_structure": "a measured one from the Crystallography Open Database"}, "values": {"barrier_eV": null}, "ground_state": {"method": "r²SCAN+rVV10", "program": "dft", "energy_above_hull_meV_per_atom": 0, "magnetic_order": "none"}, "notes_on_the_results": {"notes": ["No barrier is given, since in the learned potential PET-MAD the atoms round the interstitial rearrange too far for it to be followed from site to site. That rests on structures that the potential relaxed and DFT didn't.", "The remaining notes are on the crystal's structure and ground state.", "At its size, the gap in r²SCAN+rVV10 is typically 20 to 40% too narrow, by our tests, and can be under half the real one."]}, "run_times": {"this_property": ["The learned potential PET-MAD, relaxations and nudged elastic bands for an interstitial's hops, unfinished (55 atoms): 84 s on 16 vCPUs (AMD EPYC)."]}}